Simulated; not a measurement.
{"formula": "ZrMo2O8", "space_group": "C2/m", "property": "shifts of the vibrations at Γ with pressure", "method": {"name": "harmonic modes at Γ, from force constants by displacements in r²SCAN+rVV10, in cells with 2% less and more volume, with the shape and atoms relaxed", "program": "The DFT code, with our own scripts for the modes and their slopes", "known_error": "In our tests on 14 insulators without moments, half of 62 measured slopes, all under 10 cm⁻¹ per GPa, were met within 0.4, and nine in ten within 1.1."}, "notes": ["A Grüneisen parameter is −d ln ν/d ln V, and a slope is that times the frequency over the bulk modulus, both at zero pressure and 0 K.", "In our tests, two codes' Grüneisen parameters differed by up to 0.15 for lines above 170 cm⁻¹, and mostly by up to 0.4 for those from 90 to 150, and none under 90 was compared. For a line near 90 cm⁻¹ that pressure softens fast, they were −5.9 and −4.4.", "Polar modes are taken at their transverse frequencies.", "The cell's angles change too, so the axes' changes needn't add up to the volume's.", "The remaining notes are on the crystal's structure and ground state.", "In a wide-gap oxide of Ti, V, Nb, Ta, Mo or W, the gap in r²SCAN+rVV10 is typically 0 to 15% below the measured edge of absorption, by our tests."], "caution": "The crystal's structure or ground state is in some doubt; see the notes after the results.", "values": {"highest_mode_slope_cm-1_per_GPa": -2.1, "highest_mode_gruneisen_parameter": -0.04, "least_gruneisen_parameter_of_modes_from_50_cm-1": null, "modes": [{"frequency_cm-1": 81, "symmetry": "Bg", "allowed_in": "Raman", "gruneisen_parameter": 5.1, "slope_cm-1_per_GPa": 20.0, "kinetic_energy_and_motion": "O 84%, Mo 16%; turns MoO₄ groups"}, {"frequency_cm-1": 109, "symmetry": "Bu", "allowed_in": "infrared", "gruneisen_parameter": null, "slope_cm-1_per_GPa": null, "kinetic_energy_and_motion": "O 82%"}, {"frequency_cm-1": 114, "symmetry": "Ag", "allowed_in": "Raman", "gruneisen_parameter": 2.1, "slope_cm-1_per_GPa": 11.7, "kinetic_energy_and_motion": "Mo 64%, O 36%; shifts MoO₄ groups"}, {"frequency_cm-1": 137, "symmetry": "Au", "allowed_in": "infrared", "gruneisen_parameter": 0.6, "slope_cm-1_per_GPa": 3.6, "kinetic_energy_and_motion": "O 98%; turns MoO₄ groups"}, {"frequency_cm-1": 177, "symmetry": "Bg", "allowed_in": "Raman", "gruneisen_parameter": 2.24, "slope_cm-1_per_GPa": 19.1, "kinetic_energy_and_motion": "O 100%; turns MoO₄ groups"}, {"frequency_cm-1": 179, "symmetry": "Au", "allowed_in": "infrared", "gruneisen_parameter": 0.8, "slope_cm-1_per_GPa": 6.9, "kinetic_energy_and_motion": "O 76%, Zr 21%; turns MoO₄ groups"}, {"frequency_cm-1": 182, "symmetry": "Bu", "allowed_in": "infrared", "gruneisen_parameter": -0.86, "slope_cm-1_per_GPa": -7.6, "kinetic_energy_and_motion": "Zr 62%, O 26%"}, {"frequency_cm-1": 183, "symmetry": "Ag", "allowed_in": "Raman", "gruneisen_parameter": 0.1, "slope_cm-1_per_GPa": 0.9, "kinetic_energy_and_motion": "Mo 56%, O 44%; shifts MoO₄ groups"}, {"frequency_cm-1": 212, "symmetry": "Ag", "allowed_in": "Raman", "gruneisen_parameter": 1.46, "slope_cm-1_per_GPa": 14.9, "kinetic_energy_and_motion": "O 73%, Mo 27%; turns MoO₄ groups"}, {"frequency_cm-1": 213, "symmetry": "Bg", "allowed_in": "Raman", "gruneisen_parameter": 1.14, "slope_cm-1_per_GPa": 11.7, "kinetic_energy_and_motion": "O 63%, Mo 37%; shifts MoO₄ groups"}, {"frequency_cm-1": 225, "symmetry": "Au", "allowed_in": "infrared", "gruneisen_parameter": 0.46, "slope_cm-1_per_GPa": 5.0, "kinetic_energy_and_motion": "O 56%, Zr 43%"}, {"frequency_cm-1": 234, "symmetry": "Bu", "allowed_in": "infrared", "gruneisen_parameter": 0.27, "slope_cm-1_per_GPa": 3.1, "kinetic_energy_and_motion": "Zr 55%, O 31%"}, {"frequency_cm-1": 277, "symmetry": "Bu", "allowed_in": "infrared", "gruneisen_parameter": -0.43, "slope_cm-1_per_GPa": -5.7, "kinetic_energy_and_motion": "O 80%; bends MoO₄ groups"}, {"frequency_cm-1": 299, "symmetry": "Bg", "allowed_in": "Raman", "gruneisen_parameter": -0.44, "slope_cm-1_per_GPa": -6.4, "kinetic_energy_and_motion": "O 90%; bends MoO₄ groups"}, {"frequency_cm-1": 320, "symmetry": "Bu", "allowed_in": "infrared", "gruneisen_parameter": 0.77, "slope_cm-1_per_GPa": 11.8, "kinetic_energy_and_motion": "O 74%, Zr 17%; bends MoO₄ groups"}, {"frequency_cm-1": 323, "symmetry": "Ag", "allowed_in": "Raman", "gruneisen_parameter": 0.04, "slope_cm-1_per_GPa": 0.7, "kinetic_energy_and_motion": "O 96%; bends MoO₄ groups"}, {"frequency_cm-1": 338, "symmetry": "Au", "allowed_in": "infrared", "gruneisen_parameter": 0.52, "slope_cm-1_per_GPa": 8.4, "kinetic_energy_and_motion": "O 95%; bends MoO₄ groups"}, {"frequency_cm-1": 355, "symmetry": "Au", "allowed_in": "infrared", "gruneisen_parameter": 0.45, "slope_cm-1_per_GPa": 7.6, "kinetic_energy_and_motion": "O 66%, Mo 23%; bends MoO₄ groups"}, {"frequency_cm-1": 378, "symmetry": "Ag", "allowed_in": "Raman", "gruneisen_parameter": 0.89, "slope_cm-1_per_GPa": 16.3, "kinetic_energy_and_motion": "O 96%; bends MoO₄ groups"}, {"frequency_cm-1": 378, "symmetry": "Bg", "allowed_in": "Raman", "gruneisen_parameter": 0.6, "slope_cm-1_per_GPa": 10.8, "kinetic_energy_and_motion": "O 82%, Mo 18%; bends MoO₄ groups"}, {"frequency_cm-1": 391, "symmetry": "Bu", "allowed_in": "infrared", "gruneisen_parameter": 0.53, "slope_cm-1_per_GPa": 9.9, "kinetic_energy_and_motion": "O 84%; bends MoO₄ groups"}, {"frequency_cm-1": 423, "symmetry": "Ag", "allowed_in": "Raman", "gruneisen_parameter": 0.51, "slope_cm-1_per_GPa": 10.3, "kinetic_energy_and_motion": "O 91%; bends MoO₄ groups"}, {"frequency_cm-1": 725, "symmetry": "Au", "allowed_in": "infrared", "gruneisen_parameter": -0.05, "slope_cm-1_per_GPa": -1.9, "kinetic_energy_and_motion": "O 77%, Mo 23%; stretches Mo–O antisymmetrically"}, {"frequency_cm-1": 741, "symmetry": "Bu", "allowed_in": "infrared", "gruneisen_parameter": 0.01, "slope_cm-1_per_GPa": 0.2, "kinetic_energy_and_motion": "O 80%, Mo 19%; stretches Mo–O antisymmetrically"}, {"frequency_cm-1": 754, "symmetry": "Bg", "allowed_in": "Raman", "gruneisen_parameter": 0.08, "slope_cm-1_per_GPa": 2.9, "kinetic_energy_and_motion": "O 81%, Mo 19%; stretches Mo–O antisymmetrically"}, {"frequency_cm-1": 757, "symmetry": "Ag", "allowed_in": "Raman", "gruneisen_parameter": 0.06, "slope_cm-1_per_GPa": 2.0, "kinetic_energy_and_motion": "O 83%, Mo 17%; stretches Mo–O antisymmetrically"}, {"frequency_cm-1": 841, "symmetry": "Bu", "allowed_in": "infrared", "gruneisen_parameter": -0.16, "slope_cm-1_per_GPa": -6.4, "kinetic_energy_and_motion": "O 86%; stretches Mo–O antisymmetrically"}, {"frequency_cm-1": 922, "symmetry": "Ag", "allowed_in": "Raman", "gruneisen_parameter": -0.22, "slope_cm-1_per_GPa": -9.9, "kinetic_energy_and_motion": "O 82%, Mo 18%; stretches Mo–O antisymmetrically"}, {"frequency_cm-1": 976, "symmetry": "Bu", "allowed_in": "infrared", "gruneisen_parameter": -0.12, "slope_cm-1_per_GPa": -5.5, "kinetic_energy_and_motion": "O 94%; stretches Mo–O"}, {"frequency_cm-1": 992, "symmetry": "Ag", "allowed_in": "Raman", "gruneisen_parameter": -0.04, "slope_cm-1_per_GPa": -2.1, "kinetic_energy_and_motion": "O 99%; stretches Mo–O symmetrically"}], "bulk_modulus_GPa": 21, "percent_change_of_axes_for_1_percent_of_volume": {"a": 0.27, "b": -0.06, "c": 0.8}}, "measured": ["Measured: bulk modulus 19.1 GPa (δ)."], "structure": {"cell": {"a": 9.713, "b": 6.024, "c": 5.383, "beta": 94.35}, "sites": [["Zr", "2a", 0, 0, 0], ["Mo", "4i", 0.3452, 0, 0.3172], ["O", "4i", 0.1612, 0, 0.284], ["O", "4i", 0.3882, 0, 0.6325], ["O", "8j", 0.107, 0.2446, 0.8243]], "relaxed_in": "r²SCAN+rVV10", "starting_structure": "a calculated one from the Materials Project"}, "ground_state": {"method": "r²SCAN+rVV10", "program": "dft", "energy_above_hull_meV_per_atom": 26, "magnetic_order": "none"}, "notes_on_the_results": {"notes": ["The line at 109 cm⁻¹ moves too unevenly on the two sides to have a single slope. Squeezing and stretching give Grüneisen parameters of 3.18 and 1.48. Any other figure for such a line is the mean of the two sides', and counts as no value.", "A separate calculation of its harmonic spectrum, by frozen waves, found no imaginary mode at its own wavevectors.", "The remaining notes are on the crystal's structure and ground state.", "The crystal's relaxation moved far from the starting structure.", "The crystal lies 26 meV per atom above another structure of this formula, a measured one (COD 1540280) in space group C2/c."]}, "run_times": {"this_property": ["r²SCAN+rVV10 relaxation in a fixed cell, 9 runs (11 atoms, 240 k-points): from 8 s (1 step) to 21 s (6 steps) on 16 vCPUs (AMD EPYC), summing to 2.1 min.", "r²SCAN+rVV10 finite-difference Γ-point phonons with their ground state, 3 runs (11 atoms, 72 k-points): 39 to 45 s each on 16 vCPUs (AMD EPYC), summing to 2.1 min.", "Together these used 67 vCPU-minutes."]}}